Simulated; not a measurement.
{"formula": "Sc5Te4", "space_group": "I4/m", "property": "electric field gradients and quadrupole couplings", "method": {"name": "r²SCAN+rVV10", "program": "dft", "known_error": "In our tests on 74 crystals, none a known magnet or with a U, 83 quadrupole couplings lay typically 10% from the measured ones, but small ones can be far off, and in four salts with nearly degenerate d orbitals Fe's Mössbauer splittings were mostly 1.6 to 3 times too large."}, "notes": ["The gradients are for atoms at rest. Vzz is the tensor's principal value of largest size. A coupling is the size of eQVzz/h, for the isotope's tabulated quadrupole moment Q (Stone, IAEA, INDC(NDS)-0833, 2021). A site's number counts its element's sites in the structure's order.", "Spin–orbit coupling is left out, which can move the gradients at and beside Te. In our tests it moved some heavy elements' by next to nothing, and Bi's in Bi₂Se₃ by over half.", "The gradients are those of the magnetic state, whose order, uneven filling of the orbitals or slight distortion can give a site a gradient or an asymmetry that the structure's symmetry forbids. Where it makes a site's atoms differ, the largest is given. An NQR line leaves out the hyperfine field of that order, which would split it.", "The remaining notes are on the crystal's structure and ground state.", "r²SCAN+rVV10 can give a metal moments that are too large, or that the real one lacks, and can choose the wrong order."], "caution": "Some of these results are doubtful; see the notes after them.", "values": {"sites": {"Sc1": {"Vzz_1e21_V_per_m2": -3.14, "asymmetry": 0.0, "Vzz_axis": "along c", "isotope": "45Sc", "quadrupole_coupling_size_MHz": 16.7, "highest_NQR_line_MHz": 3.58}, "Sc2": {"Vzz_1e21_V_per_m2": -2.06, "asymmetry": 0.24, "Vzz_axis": "at right angles to c (towards a neighbouring Te)", "isotope": "45Sc", "quadrupole_coupling_size_MHz": 10.9, "highest_NQR_line_MHz": 2.33}, "Te": {"Vzz_1e21_V_per_m2": 2.66, "asymmetry": 0.16}}}, "structure": {"cell": {"a": 10.86, "c": 4.074}, "sites": [["Sc", "2a", 0, 0, 0], ["Sc", "8h", 0.307, 0.3757, 0], ["Te", "8h", 0.0601, 0.2707, 0]], "relaxed_in": "r²SCAN+rVV10", "starting_structure": "a calculated one from the Alexandria database"}, "ground_state": {"method": "r²SCAN+rVV10", "program": "dft", "energy_above_hull_meV_per_atom": 68, "magnetic_order": "ferromagnetic", "kind_of_order_is_decided_in_this_method": false}, "notes_on_the_results": {"notes": ["At Te, a coarser mesh of k-points may change the gradient by up to a quarter, or by 0.04 × 10²¹ V/m² where it is small.", "The remaining notes are on the crystal's structure and ground state.", "The magnetic order is undecided, since the lowest states are too close to rank with confidence."]}, "run_times": {"this_property": ["r²SCAN+rVV10 single point with electric field gradients, 2 runs (9 atoms, spin-polarised): 73 s (1,029 k-points) and 2.1 min (2,187 k-points) on 16 vCPUs (AMD EPYC)."]}}